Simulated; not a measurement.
{"material": "amorphous SiO₂/largely crystalline HfO₂ with an oxide layer of 75% Sn and 25% Ag", "family": "dipole layers between amorphous silica and largely crystalline hafnia", "design": {"dopant": "Sn", "codopant": "Ag", "share": 25}, "added_cations_1e14_per_cm2": {"Ag": 1.81, "Sn": 5.44}, "method": "Learned potentials made this structure. NEP89 quenched the two films, and PET-MAD relaxed them, and then, with every mass set to 25 u, melted the middle of the stack at 5000 K, held it at 3200 K for 4.5 ps, cooled it to 1400 K in 9 ps and then to 100 K, and relaxed it. r²SCAN at 500 eV (PAW, Γ point, dipole correction) then relaxed it for up to 12 steps, towards 0.12 eV/Å. Atoms tagged 0 stayed where the potentials put them, and those tagged 2 moved as one body. The undoped stacks' and crystalline oxides' values were calculated beforehand in the DFT code, with the same PAW files. A threshold shift is the vacuum step of a blank, which is the same stack with a layer of HfO₂, less this stack's.", "check_against_measurements": "This method missed its check: for six elements, differences between mean shifts were 0.32 V off, where 0.25 was allowed and predicting no change gives 0.44. That supports a large change's direction, and not its size. The other quantities are unchecked. No measured shift was compared for Ag. No measured shift was compared for Sn.", "limits": "There is no silicon channel, gate metal or fixed charge, and the layer was put at the interface by hand. The potentials have no explicit long-range electrostatics. PET-MAD's energies favour large dipoles more than r²SCAN's do, so it probably exaggerates differences between layers. The slab's free faces can set its gap. The melt's height is fixed by an assumed volume for each oxide, which the added thickness mostly repeats.", "note": "This is one small glass. Its step scatters from glass to glass by 0.6 to 1.2 V, depending on the layer, so only the mean of many is a prediction. A state's shares are as the DFT code divides it among the atoms, and another division would give other shares.", "zero_of_the_shifts": "The blank only adds HfO₂ to HfO₂, which should shift nothing, yet its vacuum step lies 0.26 ± 0.05 V from that of the stack with no layer, for an unknown cause. So the zero of these shifts is unsure by about that much, and those from the blank were mostly more negative than the measured ones. This layer's mean shift is negative from the blank and positive from the stack with no layer, so the calculation doesn't show which way it moves a threshold.", "threshold_shift_of_all_cells_V": {"mean": -0.268, "standard_error": 0.071, "cells": 116, "mean_from_the_stack_with_no_layer": 0.018}, "r2SCAN": {"vacuum_step_hafnia_less_silica_eV": -1.661, "slab_gap_eV": 0.346, "highest_filled_state_shares": {"O": 0.53, "Si": 0.01, "Hf": 0.01, "Ag": 0.02, "Sn": 0.44}, "lowest_empty_state_shares": {"O": 0.61, "Si": 0.0, "Hf": 0.02, "Ag": 0.35, "Sn": 0.01}, "threshold_shift_V": 0.238, "largest_force_left_eV_per_angstrom": 0.225, "dopants": {"Ag": {"effective_coordination_number": 3.9, "oxygen_bond_angstrom": 2.186, "share_of_its_oxygens_on_Si": 0.0, "share_of_its_oxygens_on_Hf": 0.86}, "Sn": {"effective_coordination_number": 4.26, "oxygen_bond_angstrom": 2.017, "share_of_its_oxygens_on_Si": 0.29, "share_of_its_oxygens_on_Hf": 0.67}}, "Si_O_Si_bridges": 44, "oxygens_on_one_Si": 8, "O_O_bonds": 0}, "structure_from_the_learned_potentials": {"cell_angstrom": [10.5, 10.5, 29.0], "elements": "O O Si O O O O O O Si Si O Si Si Si O O O Si O O O Si O O O Si Si O O Si O O O Si O Si O O Si O O O O O Si O Si O Si Si O O Si Si Si O O O O O Si O O O O Si Si O O O O Hf Hf O Hf O O Hf O Hf O O Hf Hf O Hf O Hf O O O O O O Hf O O O O O Hf O Hf O O Hf Hf O O Hf O O O O O O O O O Hf O O O O Hf O O Hf Hf Hf O O Hf O Hf Hf O O O O O Hf O Ag O Sn O O O O O O Ag O O O Sn Sn O Sn O Sn O Sn", "tags": "100001000111110101000100000111101001000111011101100111001001000100101010111212121111222121222211111122111121212122212122121122121111222222221122111111111111111111111", "positions_angstrom": [[5.262, 4.68, 10.042], [2.27, 1.735, 8.313], [4.449, 5.534, 6.116], [8.019, 7.15, 5.123], [8.524, 3.012, 6.348], [10.243, 5.479, 10.272], [5.318, 6.712, 5.375], [0.569, 9.319, 8.563], [6.514, 10.289, 7.613], [2.916, 0.716, 9.522], [2.945, 7.114, 11.929], [5.676, 8.529, 9.47], [1.526, 4.339, 14.434], [1.999, 0.921, 12.272], [6.81, 8.898, 8.431], [0.93, 2.858, 14.759], [5.598, 1.404, 5.75], [8.321, 9.057, 9.066], [6.651, 0.181, 6.015], [6.735, 7.722, 7.321], [9.37, 0.597, 7.767], [2.834, 0.521, 13.622], [8.494, 4.187, 7.46], [1.124, 5.967, 8.239], [9.398, 8.479, 6.814], [2.342, 7.92, 7.092], [1.857, 1.486, 6.726], [9.66, 3.962, 10.097], [4.318, 1.04, 10.262], [4.663, 8.49, 18.062], [7.251, 3.136, 11.792], [7.057, 4.287, 8.161], [3.936, 5.792, 12.055], [2.818, 5.676, 6.022], [5.484, 4.293, 8.505], [2.514, 2.427, 11.942], [4.62, 2.615, 6.248], [8.17, 0.663, 5.579], [8.886, 5.684, 7.044], [5.476, 8.398, 11.062], [0.567, 0.682, 12.988], [6.145, 6.935, 11.438], [1.88, 10.378, 6.494], [3.941, 8.352, 11.53], [0.168, 2.991, 10.923], [1.278, 5.791, 9.826], [4.791, 5.529, 7.711], [1.567, 3.636, 11.501], [6.033, 9.851, 11.577], [1.972, 9.331, 7.727], [1.638, 6.504, 6.772], [8.221, 3.938, 10.778], [0.651, 5.539, 15.035], [5.416, 5.437, 11.484], [9.27, 1.555, 6.444], [6.573, 7.714, 5.701], [1.958, 7.007, 10.615], [0.367, 1.914, 6.167], [4.869, 4.063, 5.516], [6.562, 1.99, 10.844], [4.868, 2.918, 7.85], [9.285, 6.987, 6.162], [3.149, 9.836, 8.719], [6.231, 4.317, 12.343], [9.59, 3.572, 8.488], [6.321, 9.27, 5.229], [5.491, 0.908, 11.403], [9.541, 9.507, 8.07], [1.933, 0.3, 10.771], [3.066, 2.214, 5.928], [2.146, 4.465, 10.221], [0.346, 6.641, 5.77], [4.73, 6.831, 19.607], [8.19, 4.628, 19.784], [8.195, 8.268, 18.187], [2.986, 0.755, 22.34], [10.408, 7.693, 16.564], [8.236, 9.847, 21.861], [4.815, 9.919, 19.695], [6.485, 7.442, 23.874], [8.077, 9.618, 19.678], [9.444, 0.678, 14.913], [8.051, 2.259, 12.88], [6.489, 1.96, 17.698], [9.986, 6.002, 22.351], [2.982, 4.628, 23.824], [8.239, 3.338, 23.447], [6.043, 6.201, 15.713], [4.737, 8.59, 23.445], [3.005, 5.808, 20.314], [1.237, 7.119, 22.058], [4.734, 1.873, 22.054], [4.736, 7.121, 22.056], [2.984, 9.879, 23.808], [0.677, 1.351, 17.286], [9.903, 6.997, 18.304], [6.504, 0.466, 20.23], [10.33, 8.508, 19.597], [9.782, 0.576, 20.066], [5.808, 3.741, 16.914], [9.984, 7.441, 23.874], [2.986, 6.002, 22.351], [2.892, 0.554, 20.154], [1.388, 4.676, 19.641], [7.967, 0.441, 18.061], [7.484, 2.885, 19.186], [6.485, 6.005, 22.348], [4.237, 5.458, 16.188], [9.99, 2.188, 23.867], [2.994, 7.044, 15.916], [8.236, 8.592, 23.446], [4.346, 5.728, 18.083], [8.241, 4.597, 21.868], [1.24, 1.872, 22.049], [1.231, 9.844, 21.86], [6.497, 5.767, 20.196], [6.488, 9.884, 23.817], [3.102, 1.342, 16.04], [4.741, 9.845, 21.862], [9.991, 4.631, 23.825], [2.693, 1.438, 18.073], [2.986, 2.185, 23.874], [6.22, 8.473, 19.983], [6.39, 1.434, 15.554], [4.731, 4.595, 21.868], [4.735, 3.338, 23.449], [1.092, 5.924, 18.222], [6.486, 4.631, 23.819], [1.623, 9.306, 19.893], [9.562, 1.823, 18.447], [1.132, 0.916, 15.108], [9.86, 5.851, 20.228], [8.234, 7.121, 22.057], [9.988, 0.753, 22.341], [6.486, 2.191, 23.87], [1.236, 8.588, 23.445], [6.486, 0.756, 22.342], [2.988, 7.439, 23.877], [9.985, 9.882, 23.816], [8.237, 1.872, 22.054], [4.758, 0.979, 18.198], [2.407, 3.199, 18.8], [1.239, 3.337, 23.447], [1.236, 4.593, 21.866], [6.573, 8.288, 16.679], [8.157, 4.235, 14.684], [7.391, 4.857, 16.34], [1.408, 4.563, 12.795], [3.308, 8.371, 20.174], [8.405, 5.51, 17.912], [8.403, 2.686, 16.837], [5.198, 1.418, 12.905], [2.155, 7.458, 13.236], [9.101, 9.447, 16.302], [2.282, 9.831, 18.054], [4.828, 9.515, 15.428], [10.08, 3.47, 19.406], [0.978, 7.493, 14.853], [3.321, 8.881, 16.571], [3.064, 4.364, 14.998], [8.202, 2.254, 14.842], [1.705, 9.416, 15.446], [4.603, 0.828, 14.686], [9.956, 8.44, 13.965], [9.289, 9.971, 12.888]]}, "structure_after_r2SCAN": {"cell_angstrom": [10.5, 10.5, 29.0], "elements": "O O Si O O O O O O Si Si O Si Si Si O O O Si O O O Si O O O Si Si O O Si O O O Si O Si O O Si O O O O O Si O Si O Si Si O O Si Si Si O O O O O Si O O O O Si Si O O O O Hf Hf O Hf O O Hf O Hf O O Hf Hf O Hf O Hf O O O O O O Hf O O O O O Hf O Hf O O Hf Hf O O Hf O O O O O O O O O Hf O O O O Hf O O Hf Hf Hf O O Hf O Hf Hf O O O O O Hf O Ag O Sn O O O O O O Ag O O O Sn Sn O Sn O Sn O Sn", "tags": "100001000111110101000100000111101001000111011101100111001001000100101010111212121111222121222211111122111121212122212122121122121111222222221122111111111111111111111", "positions_angstrom": [[5.229, 4.688, 10.039], [2.27, 1.735, 8.313], [4.449, 5.534, 6.116], [8.019, 7.15, 5.123], [8.524, 3.012, 6.348], [10.15, 5.517, 10.244], [5.318, 6.712, 5.375], [0.569, 9.319, 8.563], [6.514, 10.289, 7.613], [2.875, 0.72, 9.505], [2.869, 7.156, 11.898], [5.675, 8.556, 9.482], [1.064, 4.47, 14.437], [1.826, 1.01, 12.227], [6.81, 8.898, 8.431], [0.352, 3.018, 14.744], [5.598, 1.404, 5.75], [8.321, 9.055, 9.071], [6.651, 0.181, 6.015], [6.735, 7.722, 7.321], [9.37, 0.597, 7.767], [2.629, 0.596, 13.594], [8.494, 4.187, 7.46], [1.124, 5.967, 8.239], [9.398, 8.479, 6.814], [2.342, 7.92, 7.092], [1.857, 1.486, 6.726], [9.578, 3.995, 10.081], [4.244, 1.073, 10.278], [4.315, 8.665, 17.937], [7.166, 3.174, 11.772], [7.057, 4.287, 8.161], [3.842, 5.819, 12.027], [2.818, 5.676, 6.022], [5.484, 4.293, 8.505], [2.373, 2.52, 12.007], [4.62, 2.615, 6.248], [8.17, 0.663, 5.579], [8.886, 5.684, 7.044], [5.413, 8.423, 11.06], [0.365, 0.82, 12.935], [6.066, 6.957, 11.46], [1.88, 10.378, 6.494], [3.866, 8.383, 11.488], [0.062, 3.025, 10.931], [1.192, 5.833, 9.826], [4.791, 5.529, 7.711], [1.423, 3.711, 11.529], [5.943, 9.881, 11.611], [1.972, 9.331, 7.727], [1.638, 6.504, 6.772], [8.136, 3.972, 10.763], [0.234, 5.757, 14.954], [5.334, 5.462, 11.471], [9.27, 1.555, 6.444], [6.573, 7.714, 5.701], [1.847, 7.062, 10.62], [0.367, 1.914, 6.167], [4.869, 4.063, 5.516], [6.51, 1.994, 10.849], [4.868, 2.918, 7.85], [9.285, 6.987, 6.162], [3.149, 9.836, 8.719], [6.131, 4.328, 12.34], [9.59, 3.572, 8.488], [6.321, 9.27, 5.229], [5.413, 0.936, 11.398], [9.541, 9.507, 8.07], [1.84, 0.372, 10.744], [3.066, 2.214, 5.928], [2.052, 4.521, 10.275], [0.346, 6.641, 5.77], [4.373, 7.03, 19.434], [7.826, 4.889, 19.612], [7.804, 8.562, 17.824], [2.633, 1.032, 22.15], [9.808, 8.006, 16.228], [7.883, 10.124, 21.671], [4.462, 10.138, 19.514], [6.132, 7.719, 23.684], [7.713, 9.855, 19.576], [9.25, 0.636, 15.007], [7.983, 2.3, 12.873], [6.181, 2.158, 17.576], [9.632, 6.28, 22.161], [2.629, 4.906, 23.635], [7.886, 3.615, 23.257], [5.63, 6.334, 15.476], [4.384, 8.867, 23.255], [2.641, 6.084, 20.109], [0.884, 7.396, 21.869], [4.381, 2.15, 21.864], [4.383, 7.398, 21.866], [2.631, 10.156, 23.618], [0.406, 1.574, 17.241], [9.569, 7.168, 18.068], [6.197, 0.728, 19.978], [9.948, 8.761, 19.273], [9.444, 0.814, 19.925], [5.514, 3.891, 16.795], [9.631, 7.718, 23.684], [2.633, 6.279, 22.161], [2.532, 0.808, 19.959], [1.058, 4.955, 19.468], [7.726, 0.599, 17.86], [7.242, 3.086, 19.034], [6.132, 6.282, 22.158], [3.815, 5.648, 16.055], [9.637, 2.465, 23.678], [2.587, 7.219, 15.885], [7.883, 8.87, 23.256], [4.062, 5.886, 17.93], [7.888, 4.874, 21.678], [0.887, 2.15, 21.859], [0.878, 10.121, 21.671], [6.154, 6.024, 19.998], [6.135, 10.162, 23.627], [2.814, 1.53, 15.923], [4.388, 10.122, 21.672], [9.638, 4.908, 23.635], [2.377, 1.7, 17.968], [2.633, 2.462, 23.684], [5.968, 8.731, 19.778], [6.191, 1.572, 15.496], [4.378, 4.872, 21.678], [4.382, 3.615, 23.259], [0.755, 6.207, 17.992], [6.133, 4.908, 23.629], [1.258, 9.538, 19.731], [9.304, 2.12, 18.367], [0.911, 1.068, 15.001], [9.471, 6.162, 19.993], [7.881, 7.398, 21.867], [9.635, 1.03, 22.151], [6.133, 2.468, 23.68], [0.883, 8.865, 23.255], [6.133, 1.033, 22.152], [2.635, 7.716, 23.687], [9.632, 10.16, 23.626], [7.884, 2.149, 21.864], [4.438, 1.189, 18.055], [2.082, 3.482, 18.658], [0.886, 3.614, 23.257], [0.883, 4.87, 21.676], [6.117, 8.438, 16.4], [7.911, 4.37, 14.584], [7.01, 5.057, 16.121], [1.147, 4.648, 12.804], [2.951, 8.63, 20.023], [8.014, 5.764, 17.705], [8.172, 2.849, 16.75], [5.071, 1.492, 12.875], [2.124, 7.48, 13.248], [8.717, 9.758, 16.515], [1.97, 10.049, 17.905], [4.495, 9.655, 15.324], [9.779, 3.768, 19.296], [0.678, 7.668, 14.608], [2.96, 9.064, 16.45], [2.566, 4.44, 15.093], [8.128, 2.391, 14.807], [1.322, 9.546, 15.341], [4.388, 0.997, 14.629], [9.844, 8.435, 13.42], [9.109, 10.039, 12.59]]}, "run_times": ["melt and quench of 2 cells with the learned potential PET-MAD, 64 runs (165 atoms): 2,189 to 5,012 s each on 4 vCPUs (AMD EPYC, Intel Xeon).", "r²SCAN relaxation, 127 runs (165 atoms): 136 to 1,533 s each on 16 vCPUs (AMD EPYC, Intel Xeon).", "HSE06 single point, 4 runs (165 atoms): 758 to 1,166 s each on 16 vCPUs (Intel Xeon)."]}